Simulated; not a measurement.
{"formula": "Zn2P3Cl", "space_group": "C2/c", "property": "Bader charges", "method": {"name": "r²SCAN, with Bader's analysis of the density", "program": "our DFT code", "known_error": "In our tests on over 100 crystals, our DFT code's and VASP's mean charges of an element differed by 0.01 e in the median, and by about 0.3 e at most, in perchlorates, where our DFT code's match a calculation with all the electrons."}, "notes": ["A Bader charge is not an oxidation state: in a salt it's usually smaller, and in an alloy it also counts how the atoms share the space.", "Our own script averages the atoms' charges, and gives any maximum of the density on a bond between two like atoms of a non-metal or metalloid to those atoms.", "The remaining notes are on the crystal's structure and ground state.", "The gap in r²SCAN is typically 20 to 30% too narrow, by our tests."], "values": {"mean_charges_e": {"Zn": 0.79, "P": -0.3, "Cl": -0.68}, "mean_basin_volumes_Å3": {"Zn": 13.9, "P": 20.4, "Cl": 26.8}}, "structure": {"cell": {"a": 7.458, "b": 8.679, "c": 7.268, "beta": 99.66}, "sites": [["Zn", "8f", 0.2352, 0.1457, 0.273], ["P", "4e", 0, 0.787, 0.25], ["P", "8f", 0.126, 0.0464, 0.9636], ["Cl", "4e", 0, 0.3424, 0.25]], "relaxed_in": "r²SCAN", "starting_structure": "a calculated one from the Alexandria database"}, "ground_state": {"method": "r²SCAN", "program": "our DFT code", "energy_above_hull_meV_per_atom": 44, "magnetic_order": "none"}, "run_times": {"this_property": ["Our DFT code, r²SCAN single point with Bader charges (12 atoms, 180 k-points): 36 s on 4 vCPUs (Intel Xeon)."]}}